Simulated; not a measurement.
{"formula": "NiAl2O4", "space_group": "Cm", "property": "electric field gradients and quadrupole couplings", "method": {"name": "r²SCAN+U (U = 2.4 eV on Ni)", "program": "our DFT code", "known_error": "In our tests on 74 crystals, none a known magnet or with a U, 83 quadrupole couplings lay typically 10% from the measured ones, but small ones can be far off, and in four salts with nearly degenerate d orbitals Fe's Mössbauer splittings were mostly 1.6 to 3 times too large."}, "notes": ["The gradients are for atoms at rest. Vzz is the tensor's principal value of largest size. A coupling is the size of eQVzz/h, for the isotope's tabulated quadrupole moment Q (Stone, IAEA, INDC(NDS)-0833, 2021). A site's number counts its element's sites in the structure's order.", "The gradients are those of the magnetic state, whose order, uneven filling of the orbitals or slight distortion can give a site a gradient or an asymmetry that the structure's symmetry forbids. Where it makes a site's atoms differ, the largest is given. An NQR line leaves out the hyperfine field of that order, which would split it.", "The remaining notes are on the crystal's structure and ground state.", "In our tests on oxides of divalent Mn or Ni, the gap in r²SCAN with a U was mostly too narrow, by up to 1.8 eV.", "r²SCAN+U can choose the wrong magnetic order, or give one to a crystal that really has none."], "caution": "Some of these results are doubtful; see the notes after them.", "values": {"sites": {"Ni1": {"Vzz_1e21_V_per_m2": 2.03, "asymmetry": 0.09, "isotope": "61Ni", "quadrupole_coupling_size_MHz": 7.93, "highest_NQR_line_MHz": 3.97}, "Ni2": {"Vzz_1e21_V_per_m2": -5.82, "asymmetry": 0.2, "isotope": "61Ni", "quadrupole_coupling_size_MHz": 22.8, "highest_NQR_line_MHz": 11.5}, "Ni3": {"Vzz_1e21_V_per_m2": 2.52, "asymmetry": 0.07, "isotope": "61Ni", "quadrupole_coupling_size_MHz": 9.88, "highest_NQR_line_MHz": 4.94}, "Ni4": {"Vzz_1e21_V_per_m2": -0.86, "asymmetry": 0.13, "isotope": "61Ni", "quadrupole_coupling_size_MHz": 3.38, "highest_NQR_line_MHz": 1.7}, "Ni5": {"Vzz_1e21_V_per_m2": 2.63, "asymmetry": 0.01, "isotope": "61Ni", "quadrupole_coupling_size_MHz": 10.3, "highest_NQR_line_MHz": 5.15}, "Ni6": {"Vzz_1e21_V_per_m2": 2.74, "asymmetry": 0.09, "isotope": "61Ni", "quadrupole_coupling_size_MHz": 10.7, "highest_NQR_line_MHz": 5.37}, "Ni7": {"Vzz_1e21_V_per_m2": 2.34, "asymmetry": 0.07, "isotope": "61Ni", "quadrupole_coupling_size_MHz": 9.15, "highest_NQR_line_MHz": 4.58}, "Ni8": {"Vzz_1e21_V_per_m2": 2.22, "asymmetry": 0.08, "isotope": "61Ni", "quadrupole_coupling_size_MHz": 8.7, "highest_NQR_line_MHz": 4.35}, "Al1": {"Vzz_1e21_V_per_m2": 0.56, "asymmetry": 0.37, "Vzz_axis": "at 85° to its shortest bond (to O)", "isotope": "27Al", "quadrupole_coupling_size_MHz": 1.98, "highest_NQR_line_MHz": 0.58}, "Al2": {"Vzz_1e21_V_per_m2": -0.55, "asymmetry": 0.41, "Vzz_axis": "at 57° to its shortest bond (to O)", "isotope": "27Al", "quadrupole_coupling_size_MHz": 1.96, "highest_NQR_line_MHz": 0.57}, "Al3": {"Vzz_1e21_V_per_m2": 0.64, "asymmetry": 0.96, "Vzz_axis": "at 73° to its shortest bond (to O)", "isotope": "27Al", "quadrupole_coupling_size_MHz": 2.29, "highest_NQR_line_MHz": 0.609}, "Al4": {"Vzz_1e21_V_per_m2": 0.58, "asymmetry": 0.21, "Vzz_axis": "at 81° to its shortest bond (to O)", "isotope": "27Al", "quadrupole_coupling_size_MHz": 2.07, "highest_NQR_line_MHz": 0.615}, "Al5": {"Vzz_1e21_V_per_m2": -0.41, "asymmetry": 0.89, "Vzz_axis": "at 53° to its shortest bond (to O)", "isotope": "27Al", "quadrupole_coupling_size_MHz": 1.46, "highest_NQR_line_MHz": 0.393}, "Al6": {"Vzz_1e21_V_per_m2": 0.85, "asymmetry": 0.61, "Vzz_axis": "at 82° to its shortest bond (to O)", "isotope": "27Al", "quadrupole_coupling_size_MHz": 3.0, "highest_NQR_line_MHz": 0.845}, "Al7": {"Vzz_1e21_V_per_m2": -0.32, "asymmetry": 0.91, "Vzz_axis": "at 52° to its shortest bond (to O)", "isotope": "27Al", "quadrupole_coupling_size_MHz": 1.14, "highest_NQR_line_MHz": 0.306}, "Al8": {"Vzz_1e21_V_per_m2": 0.57, "asymmetry": 0.02, "Vzz_axis": "at 86° to its shortest bond (to O)", "isotope": "27Al", "quadrupole_coupling_size_MHz": 2.01, "highest_NQR_line_MHz": 0.602}, "Al9": {"Vzz_1e21_V_per_m2": -1.51, "asymmetry": 0.06, "Vzz_axis": "at 14° to its shortest bond (to O)", "isotope": "27Al", "quadrupole_coupling_size_MHz": 5.34, "highest_NQR_line_MHz": 1.6}, "Al10": {"Vzz_1e21_V_per_m2": -1.44, "asymmetry": 0.19, "Vzz_axis": "at 15° to its shortest bond (to O)", "isotope": "27Al", "quadrupole_coupling_size_MHz": 5.12, "highest_NQR_line_MHz": 1.53}, "Al11": {"Vzz_1e21_V_per_m2": -1.7, "asymmetry": 0.82, "Vzz_axis": "towards a neighbouring O", "isotope": "27Al", "quadrupole_coupling_size_MHz": 6.03, "highest_NQR_line_MHz": 1.64}, "Al12": {"Vzz_1e21_V_per_m2": 1.8, "asymmetry": 0.53, "Vzz_axis": "towards a neighbouring O", "isotope": "27Al", "quadrupole_coupling_size_MHz": 6.39, "highest_NQR_line_MHz": 1.83}, "O1": {"Vzz_1e21_V_per_m2": 2.17, "asymmetry": 0.44, "isotope": "17O", "quadrupole_coupling_size_MHz": 1.35, "highest_NQR_line_MHz": 0.39}, "O2": {"Vzz_1e21_V_per_m2": 3.9, "asymmetry": 0.47, "isotope": "17O", "quadrupole_coupling_size_MHz": 2.41, "highest_NQR_line_MHz": 0.697}, "O3": {"Vzz_1e21_V_per_m2": 3.76, "asymmetry": 0.51, "isotope": "17O", "quadrupole_coupling_size_MHz": 2.33, "highest_NQR_line_MHz": 0.667}, "O4": {"Vzz_1e21_V_per_m2": 1.46, "asymmetry": 0.34, "isotope": "17O", "quadrupole_coupling_size_MHz": 0.904, "highest_NQR_line_MHz": 0.265}, "O5": {"Vzz_1e21_V_per_m2": 3.26, "asymmetry": 0.6, "isotope": "17O", "quadrupole_coupling_size_MHz": 2.02, "highest_NQR_line_MHz": 0.571}, "O6": {"Vzz_1e21_V_per_m2": 3.96, "asymmetry": 0.46, "isotope": "17O", "quadrupole_coupling_size_MHz": 2.45, "highest_NQR_line_MHz": 0.707}, "O7": {"Vzz_1e21_V_per_m2": 3.69, "asymmetry": 0.55, "isotope": "17O", "quadrupole_coupling_size_MHz": 2.29, "highest_NQR_line_MHz": 0.651}, "O8": {"Vzz_1e21_V_per_m2": 3.87, "asymmetry": 0.55, "isotope": "17O", "quadrupole_coupling_size_MHz": 2.4, "highest_NQR_line_MHz": 0.683}, "O9": {"Vzz_1e21_V_per_m2": 4.53, "asymmetry": 0.15, "isotope": "17O", "quadrupole_coupling_size_MHz": 2.81, "highest_NQR_line_MHz": 0.838}, "O10": {"Vzz_1e21_V_per_m2": 3.72, "asymmetry": 0.52, "isotope": "17O", "quadrupole_coupling_size_MHz": 2.3, "highest_NQR_line_MHz": 0.659}, "O11": {"Vzz_1e21_V_per_m2": 3.78, "asymmetry": 0.57, "isotope": "17O", "quadrupole_coupling_size_MHz": 2.34, "highest_NQR_line_MHz": 0.665}, "O12": {"Vzz_1e21_V_per_m2": 3.8, "asymmetry": 0.38, "isotope": "17O", "quadrupole_coupling_size_MHz": 2.35, "highest_NQR_line_MHz": 0.687}, "O13": {"Vzz_1e21_V_per_m2": 3.47, "asymmetry": 0.55, "isotope": "17O", "quadrupole_coupling_size_MHz": 2.15, "highest_NQR_line_MHz": 0.611}, "O14": {"Vzz_1e21_V_per_m2": 3.54, "asymmetry": 0.47, "isotope": "17O", "quadrupole_coupling_size_MHz": 2.19, "highest_NQR_line_MHz": 0.632}, "O15": {"Vzz_1e21_V_per_m2": 3.02, "asymmetry": 0.61, "isotope": "17O", "quadrupole_coupling_size_MHz": 1.87, "highest_NQR_line_MHz": 0.527}, "O16": {"Vzz_1e21_V_per_m2": 3.84, "asymmetry": 0.49, "isotope": "17O", "quadrupole_coupling_size_MHz": 2.38, "highest_NQR_line_MHz": 0.683}, "O17": {"Vzz_1e21_V_per_m2": 3.83, "asymmetry": 0.28, "isotope": "17O", "quadrupole_coupling_size_MHz": 2.37, "highest_NQR_line_MHz": 0.7}, "O18": {"Vzz_1e21_V_per_m2": 3.58, "asymmetry": 0.27, "isotope": "17O", "quadrupole_coupling_size_MHz": 2.21, "highest_NQR_line_MHz": 0.655}, "O19": {"Vzz_1e21_V_per_m2": 3.61, "asymmetry": 0.32, "isotope": "17O", "quadrupole_coupling_size_MHz": 2.23, "highest_NQR_line_MHz": 0.657}, "O20": {"Vzz_1e21_V_per_m2": 3.2, "asymmetry": 0.32, "isotope": "17O", "quadrupole_coupling_size_MHz": 1.98, "highest_NQR_line_MHz": 0.582}, "O21": {"Vzz_1e21_V_per_m2": 4.04, "asymmetry": 0.29, "isotope": "17O", "quadrupole_coupling_size_MHz": 2.5, "highest_NQR_line_MHz": 0.738}, "O22": {"Vzz_1e21_V_per_m2": 3.84, "asymmetry": 0.28, "isotope": "17O", "quadrupole_coupling_size_MHz": 2.38, "highest_NQR_line_MHz": 0.702}, "O23": {"Vzz_1e21_V_per_m2": 3.14, "asymmetry": 0.35, "isotope": "17O", "quadrupole_coupling_size_MHz": 1.94, "highest_NQR_line_MHz": 0.57}, "O24": {"Vzz_1e21_V_per_m2": 3.74, "asymmetry": 0.33, "isotope": "17O", "quadrupole_coupling_size_MHz": 2.31, "highest_NQR_line_MHz": 0.681}}}, "structure": {"cell": {"a": 9.872, "b": 5.723, "c": 18.761, "beta": 99.86}, "sites": [["Ni", "2a", 0, 0, 0], ["Ni", "2a", 0.037, 0, 0.5935], ["Ni", "2a", 0.1226, 0, 0.8747], ["Ni", "2a", 0.247, 0, 0.7502], ["Ni", "2a", 0.5059, 0, 0.499], ["Ni", "2a", 0.6315, 0, 0.3749], ["Ni", "2a", 0.7541, 0, 0.2495], ["Ni", "2a", 0.877, 0, 0.1247], ["Al", "2a", 0.227, 0, 0.158], ["Al", "2a", 0.281, 0, 0.3403], ["Al", "2a", 0.3783, 0, 0.6217], ["Al", "2a", 0.4729, 0, 0.908], ["Al", "2a", 0.5268, 0, 0.0917], ["Al", "2a", 0.7256, 0, 0.6546], ["Al", "2a", 0.7729, 0, 0.8435], ["Al", "2a", 0.9817, 0, 0.4083], ["Al", "4b", 0.0041, 0.2502, 0.2497], ["Al", "4b", 0.2498, 0.25, 0.0002], ["Al", "4b", 0.2581, 0.2484, 0.4988], ["Al", "4b", 0.4981, 0.2521, 0.7507], ["O", "2a", 0.0518, 0, 0.6993], ["O", "2a", 0.0646, 0, 0.1916], ["O", "2a", 0.1951, 0, 0.0592], ["O", "2a", 0.2116, 0, 0.5567], ["O", "2a", 0.3126, 0, 0.4371], ["O", "2a", 0.3104, 0, 0.9416], ["O", "2a", 0.4439, 0, 0.3068], ["O", "2a", 0.4429, 0, 0.8087], ["O", "2a", 0.5551, 0, 0.6877], ["O", "2a", 0.5589, 0, 0.1897], ["O", "2a", 0.6888, 0, 0.0575], ["O", "2a", 0.7004, 0, 0.5579], ["O", "2a", 0.8047, 0, 0.9413], ["O", "2a", 0.8207, 0, 0.4432], ["O", "2a", 0.9315, 0, 0.8082], ["O", "2a", 0.9493, 0, 0.3093], ["O", "4b", 0.0736, 0.2527, 0.9411], ["O", "4b", 0.0819, 0.2468, 0.4413], ["O", "4b", 0.18, 0.2477, 0.3075], ["O", "4b", 0.1738, 0.2549, 0.8088], ["O", "4b", 0.3235, 0.239, 0.6862], ["O", "4b", 0.3279, 0.247, 0.191], ["O", "4b", 0.4256, 0.2302, 0.5613], ["O", "4b", 0.426, 0.2467, 0.058]], "relaxed_in": "r²SCAN+U (U = 2.4 eV on Ni)", "starting_structure": "a calculated one from the Materials Project"}, "ground_state": {"method": "r²SCAN+U", "program": "our DFT code", "energy_above_hull_meV_per_atom": 26, "magnetic_order": "antiferromagnetic"}, "notes_on_the_results": {"notes": ["By Löwdin's projections, Al11's p orbital along the axis of Vzz holds 0.45 electrons, and the two across it 0.43 each on average; Al12's p orbital along the axis of Vzz holds 0.42 electrons, and the two across it 0.44 each on average; Al9's p orbital along the axis of Vzz holds 0.44 electrons, and the two across it 0.43 each on average. These counts move charge from anions to cations, so they compare only between sites with like neighbours, and to about 0.03 electron. In our tests an imbalance of under 0.2 electron followed the gradient poorly.", "The gradient at Ni1, Ni2, Ni3, Ni4, Ni5, Ni6, Ni7 and Ni8 is less sure than the known error says. In our repeats of gradients over 0.3 × 10²¹ V/m² that passed our other checks, our DFT code's and VASP's sizes differed by over a quarter at 17 of 48 sites of Ni and 12 of 44 of Ir, against 4% of all others.", "Where the asymmetry is near 1, Vzz's sign and axis say little.", "The remaining notes are on the crystal's structure and ground state.", "The crystal lies 26 meV per atom above another structure of this formula, one from OQMD in space group P4_122.", "The electrons with a U may settle in several states, and this is the lowest that a search found in this cell."]}, "run_times": {"this_property": ["Our DFT code, r²SCAN+U single point with electric field gradients (112 atoms, 49 k-points, spin-polarised): 25 min on 16 vCPUs (AMD EPYC).", "Our DFT code, r²SCAN+U single point (112 atoms, 49 k-points, spin-polarised): 30 min on 16 vCPUs (AMD EPYC).", "Together these used 15 vCPU-hours."]}}